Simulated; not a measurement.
{"formula": "Hf2ON2", "space_group": "P2_1/m", "property": "electric field gradients and quadrupole couplings", "method": {"name": "r²SCAN", "program": "dft", "known_error": "In our tests on 74 crystals, 83 quadrupole couplings of various elements lay typically 10% from the measured ones, and within 25% four times in five, though small ones can be far off."}, "notes": ["The gradients are for atoms at rest. Vzz is the tensor's principal value of largest size. A coupling is the size of eQVzz/h, for the isotope's tabulated quadrupole moment Q (Stone, IAEA, INDC(NDS)-0833, 2021). A site's number counts its element's sites in the structure's order.", "Spin–orbit coupling is left out, which can move the gradients at and beside Hf. In our tests it moved some heavy elements' by next to nothing, and Bi's in Bi₂Se₃ by over half.", "The remaining notes are on the crystal's structure and ground state.", "The gap in r²SCAN is typically 20 to 30% too narrow, by our tests."], "caution": "Some of these results are doubtful; see the notes after them.", "structure": {"cell": {"a": 4.255, "b": 3.427, "c": 8.664, "beta": 100.37}, "sites": [["Hf", "2e", 0.122, 0.25, 0.1706], ["Hf", "2e", 0.2896, 0.25, 0.6067], ["O", "2e", 0.8151, 0.25, 0.9378], ["N", "2e", 0.6679, 0.25, 0.2508], ["N", "2e", 0.7846, 0.25, 0.5963]], "relaxed_in": "r²SCAN", "starting_structure": "a calculated one from the Materials Project"}, "values": {"sites": {"Hf1": {"Vzz_1e21_V_per_m2": 22.6, "asymmetry": 0.19, "isotope": "177Hf", "quadrupole_coupling_size_MHz": 1840, "highest_NQR_line_MHz": 393}, "Hf2": {"Vzz_1e21_V_per_m2": 32.1, "asymmetry": 0.83, "isotope": "177Hf", "quadrupole_coupling_size_MHz": 2614, "highest_NQR_line_MHz": 519}, "O": {"Vzz_1e21_V_per_m2": 1.11, "asymmetry": 0.27, "isotope": "17O", "quadrupole_coupling_size_MHz": 0.69, "highest_NQR_line_MHz": 0.204}, "N1": {"Vzz_1e21_V_per_m2": 1.83, "asymmetry": 0.45, "Vzz_axis": "along a", "isotope": "14N", "quadrupole_coupling_size_MHz": 0.905, "highest_NQR_line_MHz": 0.781}, "N2": {"Vzz_1e21_V_per_m2": -3.6, "asymmetry": 0.29, "Vzz_axis": "along a (towards a neighbouring Hf)", "isotope": "14N", "quadrupole_coupling_size_MHz": 1.78, "highest_NQR_line_MHz": 1.46}}}, "ground_state": {"method": "r²SCAN", "program": "dft", "energy_above_hull_meV_per_atom": 105, "magnetic_order": "none"}, "notes_on_the_results": {"notes": ["By Löwdin's projections, N1's p orbital along the axis of Vzz holds 1.39 electrons, and the two across it 1.45 each on average; N2's p orbital along the axis of Vzz holds 1.50 electrons, and the two across it 1.41 each on average. These counts move charge from anions to cations, so they compare only between sites with like neighbours, and to about 0.03 electron. In our tests an imbalance of under 0.2 electron followed the gradient poorly.", "Where the asymmetry is near 1, Vzz's sign and axis say little.", "The remaining notes are on the crystal's structure and ground state.", "The crystal lies 105 meV per atom above another structure of this formula, one from the Materials Project in space group P1."]}, "run_times": {"this_property": ["r²SCAN single point with electric field gradients (10 atoms, 324 k-points): 30 s on 4 vCPUs (Intel Xeon).", "r²SCAN single point (10 atoms, 324 k-points): 36 s on 4 vCPUs (Intel Xeon).", "Together these used 4.4 vCPU-minutes."]}}